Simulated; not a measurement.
{"material": "amorphous Ba₀.₈Ga₀.₂O₀.₉₄N₀.₁ on GaN", "family": "amorphous insulators on GaN and silicon carbide", "design": {"channel": "GaN", "host": "Ba", "guest": "Ga", "share": 0.2, "nitrogen": 0.1}, "what": "one periodic stack of amorphous Ba₀.₈Ga₀.₂O₀.₉₄N₀.₁ and GaN(0001), with two interfaces", "formula": "Ba40Ga130H18N126O55", "method": "Quenched from the melt with the learned potential PET-MAD, and partly relaxed in r²SCAN with the channel's inner planes held. The barriers use this stack's line-up, HSE06 edges for the channel, and dielectric-dependent PBE0 edges for the vibrating glass. The channel is two mirrored halves, whose backs are capped with hydrogen and face each other across a gap.", "check_against_measurements": {"summary": "Barriers for holes were compared with 18 photoemission values from three groups, mostly of simple oxides on GaN. A change of insulator within one group's values was 0.63 eV off, against 1.03 eV for predicting no change, but among the metal oxides alone it was hardly better than predicting no change. Barriers for electrons failed the same check (1.6 eV off, no better than no change), and oxynitrides, the interface's own dipole and the other properties are unchecked.", "properties": {"barrier for holes": {"bar": "missed, with an error in a change of 0.63 eV, where 0.5 was allowed and predicting no change gives 1.03", "least_change_taken_as_resolved": "0.65 eV"}}, "failed": {"barrier for electrons": "an error in a change of 1.63 eV, against a bar of 0.50 and 1.60 for predicting no change"}}, "known_limit": "Against 12 measured cases on GaN and SiC, ten of this method's conduction edges were within about 0.8 eV, as often high as low. MgO's was about 3 eV too low, and that of an oxide of Al and Ti 1.5 eV too high. So a change in the barrier for electrons between insulators was no better than predicting none.", "caveats": ["By our own rule, a cell is partly crystallised if its cations' strongest Bragg peak is over half a perfect crystal's. Glassy ones have 0.15 to 0.4 of it, and some lie between.", "The hybrid's gaps of these glasses can miss those of real films by about 2 eV either way. Silica's is 9.9 eV against a measured 8.9 (Afanas'ev and Stesmans, 2000), and MgO's barriers on GaN are 2.3 eV for holes and 0.1 for electrons, against a measured 1.2 and 2.8 (Supardan and colleagues, 2019)."], "quench_ps": 13.8, "partly_crystallised": false, "strongest_bragg_peak_of_the_cations": 0.269, "barriers_ev": {"electrons": 0.499, "holes": -0.707}, "r2scan_gap_at_one_k_point_ev": 1.267, "largest_force_left_ev_angstrom": 0.192, "structure_from_learned_potential": {"lattice_angstrom": [[9.567, 5.524, 0.0], [-9.567, 5.524, 0.0], [0.0, 0.0, 52.998]], "sites_fractional": [["Ga", 0.9979, 0.5023, 0.5219], ["Ga", 0.1652, 0.8305, 0.5294], ["Ga", 0.0074, 0.0015, 0.5322], ["Ga", 0.1765, 0.3604, 0.5293], ["Ga", 0.3232, 0.6507, 0.529], ["Ga", 0.3324, 0.1679, 0.5199], ["Ga", 0.5074, 0.5006, 0.5288], ["Ga", 0.6533, 0.8261, 0.5317], ["Ga", 0.4937, 0.9994, 0.5332], ["Ga", 0.6738, 0.3351, 0.5346], ["Ga", 0.8365, 0.6781, 0.5291], ["Ga", 0.8324, 0.1626, 0.5314], ["N", 0.1672, 0.6665, 0.5159], ["N", 0.3295, 0.9981, 0.5169], ["N", 0.1671, 0.1794, 0.5193], ["N", 0.3464, 0.5021, 0.5148], ["N", 0.487, 0.83, 0.5186], ["N", 0.5065, 0.3316, 0.5174], ["N", 0.6658, 0.6694, 0.5167], ["N", 0.8331, 0.9945, 0.5197], ["N", 0.6657, 0.1656, 0.5195], ["N", 0.8309, 0.5031, 0.5173], ["N", 0.0064, 0.8403, 0.5166], ["N", 0.9987, 0.3333, 0.5171], ["Ga", 0.1688, 0.6684, 0.4792], ["Ga", 0.3337, 0.9965, 0.4797], ["Ga", 0.1629, 0.1674, 0.4801], ["Ga", 0.3356, 0.5007, 0.4792], ["Ga", 0.499, 0.8334, 0.4815], ["Ga", 0.5046, 0.3367, 0.4799], ["Ga", 0.6664, 0.6681, 0.4805], ["Ga", 0.8325, 0.9981, 0.482], ["Ga", 0.6661, 0.1667, 0.4822], ["Ga", 0.8302, 0.5001, 0.4801], ["Ga", 0.0005, 0.8343, 0.4804], ["Ga", 0.9988, 0.3308, 0.4797], ["N", 0.0, 0.5, 0.4683], ["N", 0.1667, 0.8333, 0.4683], ["N", 0.0, 0.0, 0.4683], ["N", 0.1667, 0.3333, 0.4683], ["N", 0.3333, 0.6667, 0.4683], ["N", 0.3333, 0.1667, 0.4683], ["N", 0.5, 0.5, 0.4683], ["N", 0.6667, 0.8333, 0.4683], ["N", 0.5, 0.0, 0.4683], ["N", 0.6667, 0.3333, 0.4683], ["N", 0.8333, 0.6667, 0.4683], ["N", 0.8333, 0.1667, 0.4683], ["Ga", 0.0, 0.5, 0.4314], ["Ga", 0.1667, 0.8333, 0.4314], ["Ga", 0.0, 0.0, 0.4314], ["Ga", 0.1667, 0.3333, 0.4314], ["Ga", 0.3333, 0.6667, 0.4314], ["Ga", 0.3333, 0.1667, 0.4314], ["Ga", 0.5, 0.5, 0.4314], ["Ga", 0.6667, 0.8333, 0.4314], ["Ga", 0.5, 0.0, 0.4314], ["Ga", 0.6667, 0.3333, 0.4314], ["Ga", 0.8333, 0.6667, 0.4314], ["Ga", 0.8333, 0.1667, 0.4314], ["N", 0.1667, 0.6667, 0.4193], ["N", 0.3333, 1.0, 0.4193], ["N", 0.1667, 0.1667, 0.4193], ["N", 0.3333, 0.5, 0.4193], ["N", 0.5, 0.8333, 0.4193], ["N", 0.5, 0.3333, 0.4193], ["N", 0.6667, 0.6667, 0.4193], ["N", 0.8333, 1.0, 0.4193], ["N", 0.6667, 0.1667, 0.4193], ["N", 0.8333, 0.5, 0.4193], ["N", 0.0, 0.8333, 0.4193], ["N", 1.0, 0.3333, 0.4193], ["Ga", 0.1667, 0.6667, 0.3824], ["Ga", 0.3333, 1.0, 0.3824], ["Ga", 0.1667, 0.1667, 0.3824], ["Ga", 0.3333, 0.5, 0.3824], ["Ga", 0.5, 0.8333, 0.3824], ["Ga", 0.5, 0.3333, 0.3824], ["Ga", 0.6667, 0.6667, 0.3824], ["Ga", 0.8333, 1.0, 0.3824], ["Ga", 0.6667, 0.1667, 0.3824], ["Ga", 0.8333, 0.5, 0.3824], ["Ga", 0.0, 0.8333, 0.3824], ["Ga", 1.0, 0.3333, 0.3824], ["N", 0.0, 0.5, 0.3703], ["N", 0.1667, 0.8333, 0.3703], ["N", 0.0, 0.0, 0.3703], ["N", 0.1667, 0.3333, 0.3703], ["N", 0.3333, 0.6667, 0.3703], ["N", 0.3333, 0.1667, 0.3703], ["N", 0.5, 0.5, 0.3703], ["N", 0.6667, 0.8333, 0.3703], ["N", 0.5, 0.0, 0.3703], ["N", 0.6667, 0.3333, 0.3703], ["N", 0.8333, 0.6667, 0.3703], ["N", 0.8333, 0.1667, 0.3703], ["Ga", 0.0, 0.5, 0.3334], ["Ga", 0.1667, 0.8333, 0.3334], ["Ga", 0.0, 0.0, 0.3334], ["Ga", 0.1667, 0.3333, 0.3334], ["Ga", 0.3333, 0.6667, 0.3334], ["Ga", 0.3333, 0.1667, 0.3334], ["Ga", 0.5, 0.5, 0.3334], ["Ga", 0.6667, 0.8333, 0.3334], ["Ga", 0.5, 0.0, 0.3334], ["Ga", 0.6667, 0.3333, 0.3334], ["Ga", 0.8333, 0.6667, 0.3334], ["Ga", 0.8333, 0.1667, 0.3334], ["N", 0.1667, 0.6667, 0.3213], ["N", 0.3333, 1.0, 0.3213], ["N", 0.1667, 0.1667, 0.3213], ["N", 0.3333, 0.5, 0.3213], ["N", 0.5, 0.8333, 0.3213], ["N", 0.5, 0.3333, 0.3213], ["N", 0.6667, 0.6667, 0.3213], ["N", 0.8333, 1.0, 0.3213], ["N", 0.6667, 0.1667, 0.3213], ["N", 0.8333, 0.5, 0.3213], ["N", 0.0, 0.8333, 0.3213], ["N", 1.0, 0.3333, 0.3213], ["H", 0.3333, 1.0, 0.3021], ["H", 0.1667, 0.1667, 0.3021], ["H", 0.3333, 0.5, 0.3021], ["H", 0.5, 0.8333, 0.3021], ["H", 0.6667, 0.6667, 0.3021], ["H", 0.6667, 0.1667, 0.3021], ["H", 0.8333, 0.5, 0.3021], ["H", 0.0, 0.8333, 0.3021], ["H", 1.0, 0.3333, 0.3021], ["Ga", 0.9984, 0.5002, 0.9978], ["Ga", 0.1747, 0.8294, 0.9963], ["Ga", 0.0027, 0.9948, 0.9963], ["Ga", 0.1696, 0.3364, 0.999], ["Ga", 0.3491, 0.6697, 0.9982], ["Ga", 0.3315, 0.1646, 0.0068], ["Ga", 0.4994, 0.5029, 0.0096], ["Ga", 0.6674, 0.8341, 0.0085], ["Ga", 0.5105, 0.0063, 0.9992], ["Ga", 0.6637, 0.3322, 0.997], ["Ga", 0.8216, 0.6605, 0.9991], ["Ga", 0.8396, 0.1689, 0.9961], ["N", 0.1749, 0.6649, 0.0102], ["N", 0.3373, 1.0, 0.0115], ["N", 0.1636, 0.1642, 0.0118], ["N", 0.3309, 0.4984, 0.0135], ["N", 0.502, 0.8377, 0.0136], ["N", 0.4993, 0.3337, 0.0129], ["N", 0.6656, 0.6676, 0.0157], ["N", 0.8392, 0.9994, 0.0113], ["N", 0.6753, 0.1732, 0.0113], ["N", 0.8289, 0.498, 0.0112], ["N", 0.0015, 0.8281, 0.0094], ["N", 0.0028, 0.3349, 0.0112], ["Ga", 0.1668, 0.6658, 0.0475], ["Ga", 0.3333, 0.9967, 0.0491], ["Ga", 0.1639, 0.1664, 0.0492], ["Ga", 0.3294, 0.4999, 0.0502], ["Ga", 0.4975, 0.8335, 0.0501], ["Ga", 0.5021, 0.3321, 0.0507], ["Ga", 0.6694, 0.6677, 0.052], ["Ga", 0.8375, 0.004, 0.049], ["Ga", 0.6691, 0.1681, 0.0479], ["Ga", 0.8332, 0.4993, 0.048], ["Ga", 0.001, 0.8329, 0.0473], ["Ga", 0.9994, 0.334, 0.0479], ["N", 0.0, 0.5, 0.0611], ["N", 0.1667, 0.8333, 0.0611], ["N", 0.0, 0.0, 0.0611], ["N", 0.1667, 0.3333, 0.0611], ["N", 0.3333, 0.6667, 0.0611], ["N", 0.3333, 0.1667, 0.0611], ["N", 0.5, 0.5, 0.0611], ["N", 0.6667, 0.8333, 0.0611], ["N", 0.5, 0.0, 0.0611], ["N", 0.6667, 0.3333, 0.0611], ["N", 0.8333, 0.6667, 0.0611], ["N", 0.8333, 0.1667, 0.0611], ["Ga", 0.0, 0.5, 0.098], ["Ga", 0.1667, 0.8333, 0.098], ["Ga", 0.0, 0.0, 0.098], ["Ga", 0.1667, 0.3333, 0.098], ["Ga", 0.3333, 0.6667, 0.098], ["Ga", 0.3333, 0.1667, 0.098], ["Ga", 0.5, 0.5, 0.098], ["Ga", 0.6667, 0.8333, 0.098], ["Ga", 0.5, 0.0, 0.098], ["Ga", 0.6667, 0.3333, 0.098], ["Ga", 0.8333, 0.6667, 0.098], ["Ga", 0.8333, 0.1667, 0.098], ["N", 0.1667, 0.6667, 0.1101], ["N", 0.3333, 1.0, 0.1101], ["N", 0.1667, 0.1667, 0.1101], ["N", 0.3333, 0.5, 0.1101], ["N", 0.5, 0.8333, 0.1101], ["N", 0.5, 0.3333, 0.1101], ["N", 0.6667, 0.6667, 0.1101], ["N", 0.8333, 1.0, 0.1101], ["N", 0.6667, 0.1667, 0.1101], ["N", 0.8333, 0.5, 0.1101], ["N", 0.0, 0.8333, 0.1101], ["N", 1.0, 0.3333, 0.1101], ["Ga", 0.1667, 0.6667, 0.147], ["Ga", 0.3333, 1.0, 0.147], ["Ga", 0.1667, 0.1667, 0.147], ["Ga", 0.3333, 0.5, 0.147], ["Ga", 0.5, 0.8333, 0.147], ["Ga", 0.5, 0.3333, 0.147], ["Ga", 0.6667, 0.6667, 0.147], ["Ga", 0.8333, 1.0, 0.147], ["Ga", 0.6667, 0.1667, 0.147], ["Ga", 0.8333, 0.5, 0.147], ["Ga", 0.0, 0.8333, 0.147], ["Ga", 1.0, 0.3333, 0.147], ["N", 0.0, 0.5, 0.1591], ["N", 0.1667, 0.8333, 0.1591], ["N", 0.0, 0.0, 0.1591], ["N", 0.1667, 0.3333, 0.1591], ["N", 0.3333, 0.6667, 0.1591], ["N", 0.3333, 0.1667, 0.1591], ["N", 0.5, 0.5, 0.1591], ["N", 0.6667, 0.8333, 0.1591], ["N", 0.5, 0.0, 0.1591], ["N", 0.6667, 0.3333, 0.1591], ["N", 0.8333, 0.6667, 0.1591], ["N", 0.8333, 0.1667, 0.1591], ["Ga", 0.0, 0.5, 0.196], ["Ga", 0.1667, 0.8333, 0.196], ["Ga", 0.0, 0.0, 0.196], ["Ga", 0.1667, 0.3333, 0.196], ["Ga", 0.3333, 0.6667, 0.196], ["Ga", 0.3333, 0.1667, 0.196], ["Ga", 0.5, 0.5, 0.196], ["Ga", 0.6667, 0.8333, 0.196], ["Ga", 0.5, 0.0, 0.196], ["Ga", 0.6667, 0.3333, 0.196], ["Ga", 0.8333, 0.6667, 0.196], ["Ga", 0.8333, 0.1667, 0.196], ["N", 0.1667, 0.6667, 0.2081], ["N", 0.3333, 1.0, 0.2081], ["N", 0.1667, 0.1667, 0.2081], ["N", 0.3333, 0.5, 0.2081], ["N", 0.5, 0.8333, 0.2081], ["N", 0.5, 0.3333, 0.2081], ["N", 0.6667, 0.6667, 0.2081], ["N", 0.8333, 1.0, 0.2081], ["N", 0.6667, 0.1667, 0.2081], ["N", 0.8333, 0.5, 0.2081], ["N", 0.0, 0.8333, 0.2081], ["N", 1.0, 0.3333, 0.2081], ["H", 0.3333, 1.0, 0.2273], ["H", 0.1667, 0.1667, 0.2273], ["H", 0.3333, 0.5, 0.2273], ["H", 0.5, 0.8333, 0.2273], ["H", 0.6667, 0.6667, 0.2273], ["H", 0.6667, 0.1667, 0.2273], ["H", 0.8333, 0.5, 0.2273], ["H", 0.0, 0.8333, 0.2273], ["H", 1.0, 0.3333, 0.2273], ["Ba", 0.249, 0.8121, 0.7229], ["O", 0.4188, 0.5545, 0.6496], ["Ga", 0.3767, 0.2039, 0.8804], ["O", 0.149, 0.7896, 0.5631], ["O", 0.1225, 0.4932, 0.8358], ["Ba", 0.9576, 0.292, 0.7138], ["Ba", 0.5067, 0.4808, 0.9462], ["N", 0.861, 0.1583, 0.9613], ["O", 0.5381, 0.9453, 0.9092], ["O", 0.6826, 0.8758, 0.7841], ["O", 0.0545, 0.7823, 0.8261], ["O", 0.559, 0.2927, 0.8701], ["Ba", 0.0, 0.9717, 0.8932], ["O", 0.2867, 0.0133, 0.8747], ["O", 0.232, 0.045, 0.7614], ["Ba", 0.5499, 0.6015, 0.7721], ["Ba", 0.9824, 0.891, 0.7546], ["O", 0.5067, 0.3411, 0.6923], ["O", 0.3659, 0.2541, 0.9142], ["Ga", 0.7448, 0.3585, 0.7589], ["O", 0.9276, 0.0648, 0.7355], ["O", 0.8976, 0.1853, 0.6199], ["Ba", 0.7966, 0.3123, 0.9375], ["Ba", 0.6456, 0.929, 0.7302], ["O", 0.8538, 0.3525, 0.663], ["Ba", 0.0107, 0.4079, 0.5877], ["O", 0.219, 0.5064, 0.5554], ["Ga", 0.8456, 0.7257, 0.6291], ["O", 0.0697, 0.3919, 0.7625], ["O", 0.192, 0.5664, 0.6225], ["O", 0.3097, 0.696, 0.7644], ["Ba", 0.6567, 0.8974, 0.9458], ["Ba", 0.6046, 0.1644, 0.6811], ["Ba", 0.3745, 0.2187, 0.5797], ["O", 0.3489, 0.5165, 0.9058], ["Ba", 0.2087, 0.5927, 0.9381], ["O", 0.4138, 0.4015, 0.8028], ["Ba", 0.3786, 0.5151, 0.8418], ["O", 0.4351, 0.7853, 0.8454], ["O", 0.4763, 0.0893, 0.8191], ["Ba", 0.01, 0.2404, 0.8502], ["O", 0.0577, 0.0006, 0.5663], ["Ba", 0.5953, 0.7706, 0.8827], ["O", 0.6845, 0.7623, 0.7031], ["O", 0.5357, 0.0039, 0.9661], ["Ba", 0.4592, 0.8721, 0.8004], ["O", 0.8585, 0.1744, 0.5652], ["O", 0.1956, 0.3394, 0.9646], ["Ba", 0.5936, 0.8158, 0.6636], ["Ba", 0.9364, 0.9493, 0.6879], ["Ba", 0.8179, 0.9468, 0.5881], ["N", 0.6911, 0.3647, 0.5701], ["Ba", 0.4354, 0.6072, 0.5928], ["O", 0.8069, 0.3679, 0.7911], ["Ba", 0.0344, 0.5955, 0.6578], ["O", 0.0113, 0.7961, 0.7139], ["N", 0.1144, 0.3007, 0.6625], ["O", 0.6513, 0.6221, 0.8457], ["O", 0.7453, 0.6491, 0.9682], ["Ba", 0.2003, 0.2555, 0.7768], ["O", 0.4706, 0.9178, 0.6967], ["Ba", 0.2272, 0.0348, 0.8228], ["Ba", 0.7704, 0.5533, 0.8789], ["Ba", 0.6017, 0.3538, 0.8191], ["O", 0.3489, 0.4554, 0.7431], ["Ba", 0.8271, 0.8461, 0.8238], ["O", 0.9801, 0.5054, 0.9637], ["Ba", 0.5463, 0.0437, 0.8643], ["O", 0.2741, 0.3438, 0.6106], ["O", 0.7819, 0.7434, 0.9073], ["O", 0.4596, 0.0167, 0.5663], ["Ba", 0.7546, 0.5763, 0.7051], ["O", 0.8269, 0.8789, 0.6385], ["N", 0.0291, 0.8025, 0.6141], ["O", 0.0268, 0.0134, 0.9616], ["O", 0.424, 0.6634, 0.9676], ["N", 0.7001, 0.2195, 0.736], ["Ga", 0.0351, 0.1828, 0.9513], ["Ga", 0.0059, 0.8072, 0.5786], ["Ba", 0.9592, 0.73, 0.9417], ["O", 0.4297, 0.1402, 0.6197], ["Ba", 0.5443, 0.4036, 0.6423], ["O", 0.6807, 0.5985, 0.6095], ["Ba", 0.3908, 0.0329, 0.9354], ["O", 0.6097, 0.3185, 0.964], ["O", 0.2027, 0.833, 0.9625], ["Ba", 0.1751, 0.7135, 0.8637], ["Ga", 0.6983, 0.5368, 0.5772], ["O", 0.6759, 0.4783, 0.7556], ["O", 0.1792, 0.5558, 0.7141], ["Ga", 0.2281, 0.5297, 0.7465], ["O", 0.5102, 0.4819, 0.5634], ["Ba", 0.098, 0.1024, 0.6268], ["Ba", 0.0595, 0.5714, 0.7978], ["Ga", 0.9182, 0.2293, 0.6541], ["Ba", 0.2886, 0.8596, 0.603], ["O", 0.8016, 0.0863, 0.6776], ["Ba", 0.4457, 0.2377, 0.7364], ["O", 0.6008, 0.8121, 0.5648], ["Ga", 0.2346, 0.4357, 0.6375], ["O", 0.0166, 0.119, 0.8112], ["O", 0.2449, 0.2614, 0.8697], ["N", 0.8325, 0.7069, 0.5633], ["O", 0.0695, 0.2162, 0.916], ["Ba", 0.3379, 0.4524, 0.694], ["O", 0.0083, 0.6145, 0.9021], ["Ba", 0.6573, 0.1574, 0.5965], ["Ba", 0.849, 0.1518, 0.7796], ["Ga", 0.251, 0.3275, 0.904], ["O", 0.8147, 0.6178, 0.6579], ["O", 0.8338, 0.9812, 0.8638]]}, "structure_after_r2scan": {"lattice_angstrom": [[9.567, 5.524, 0.0], [-9.567, 5.524, 0.0], [0.0, 0.0, 52.998]], "sites_fractional": [["Ga", 0.9988, 0.5019, 0.5234], ["Ga", 0.1642, 0.8303, 0.5298], ["Ga", 0.0046, 0.0, 0.5321], ["Ga", 0.1756, 0.3592, 0.529], ["Ga", 0.3238, 0.6512, 0.5294], ["Ga", 0.3321, 0.1678, 0.5202], ["Ga", 0.5055, 0.4992, 0.5291], ["Ga", 0.6517, 0.8237, 0.5318], ["Ga", 0.4932, 0.9988, 0.5336], ["Ga", 0.6719, 0.3333, 0.5342], ["Ga", 0.8352, 0.6762, 0.5294], ["Ga", 0.8301, 0.1611, 0.5316], ["N", 0.1672, 0.6669, 0.5163], ["N", 0.329, 0.9978, 0.5171], ["N", 0.1659, 0.1779, 0.5191], ["N", 0.3455, 0.5022, 0.5148], ["N", 0.4872, 0.8301, 0.5187], ["N", 0.5052, 0.3315, 0.5171], ["N", 0.6648, 0.6675, 0.5167], ["N", 0.8311, 0.9932, 0.5196], ["N", 0.6643, 0.1642, 0.5193], ["N", 0.8316, 0.5022, 0.5175], ["N", 0.0049, 0.839, 0.5166], ["N", 0.9975, 0.3322, 0.5173], ["Ga", 0.1684, 0.6681, 0.4797], ["Ga", 0.3337, 0.9964, 0.4801], ["Ga", 0.1626, 0.1675, 0.4803], ["Ga", 0.3358, 0.5009, 0.4793], ["Ga", 0.4987, 0.8334, 0.4817], ["Ga", 0.5044, 0.3367, 0.4801], ["Ga", 0.6663, 0.6679, 0.4807], ["Ga", 0.8321, 0.9978, 0.4821], ["Ga", 0.6658, 0.1664, 0.4823], ["Ga", 0.8309, 0.5001, 0.4805], ["Ga", 0.0004, 0.834, 0.4806], ["Ga", 0.9985, 0.3311, 0.4801], ["N", 0.0, 0.5, 0.4683], ["N", 0.1667, 0.8333, 0.4683], ["N", 0.0, 0.0, 0.4683], ["N", 0.1667, 0.3333, 0.4683], ["N", 0.3333, 0.6667, 0.4683], ["N", 0.3333, 0.1667, 0.4683], ["N", 0.5, 0.5, 0.4683], ["N", 0.6667, 0.8333, 0.4683], ["N", 0.5, 0.0, 0.4683], ["N", 0.6667, 0.3333, 0.4683], ["N", 0.8333, 0.6667, 0.4683], ["N", 0.8333, 0.1667, 0.4683], ["Ga", 0.0, 0.5, 0.4314], ["Ga", 0.1667, 0.8333, 0.4314], ["Ga", 0.0, 0.0, 0.4314], ["Ga", 0.1667, 0.3333, 0.4314], ["Ga", 0.3333, 0.6667, 0.4314], ["Ga", 0.3333, 0.1667, 0.4314], ["Ga", 0.5, 0.5, 0.4314], ["Ga", 0.6667, 0.8333, 0.4314], ["Ga", 0.5, 0.0, 0.4314], ["Ga", 0.6667, 0.3333, 0.4314], ["Ga", 0.8333, 0.6667, 0.4314], ["Ga", 0.8333, 0.1667, 0.4314], ["N", 0.1667, 0.6667, 0.4193], ["N", 0.3333, 1.0, 0.4193], ["N", 0.1667, 0.1667, 0.4193], ["N", 0.3333, 0.5, 0.4193], ["N", 0.5, 0.8333, 0.4193], ["N", 0.5, 0.3333, 0.4193], ["N", 0.6667, 0.6667, 0.4193], ["N", 0.8333, 1.0, 0.4193], ["N", 0.6667, 0.1667, 0.4193], ["N", 0.8333, 0.5, 0.4193], ["N", 0.0, 0.8333, 0.4193], ["N", 1.0, 0.3333, 0.4193], ["Ga", 0.1667, 0.6667, 0.3824], ["Ga", 0.3333, 1.0, 0.3824], ["Ga", 0.1667, 0.1667, 0.3824], ["Ga", 0.3333, 0.5, 0.3824], ["Ga", 0.5, 0.8333, 0.3824], ["Ga", 0.5, 0.3333, 0.3824], ["Ga", 0.6667, 0.6667, 0.3824], ["Ga", 0.8333, 1.0, 0.3824], ["Ga", 0.6667, 0.1667, 0.3824], ["Ga", 0.8333, 0.5, 0.3824], ["Ga", 0.0, 0.8333, 0.3824], ["Ga", 1.0, 0.3333, 0.3824], ["N", 0.0, 0.5, 0.3703], ["N", 0.1667, 0.8333, 0.3703], ["N", 0.0, 0.0, 0.3703], ["N", 0.1667, 0.3333, 0.3703], ["N", 0.3333, 0.6667, 0.3703], ["N", 0.3333, 0.1667, 0.3703], ["N", 0.5, 0.5, 0.3703], ["N", 0.6667, 0.8333, 0.3703], ["N", 0.5, 0.0, 0.3703], ["N", 0.6667, 0.3333, 0.3703], ["N", 0.8333, 0.6667, 0.3703], ["N", 0.8333, 0.1667, 0.3703], ["Ga", 0.0, 0.5, 0.3334], ["Ga", 0.1667, 0.8333, 0.3334], ["Ga", 0.0, 0.0, 0.3334], ["Ga", 0.1667, 0.3333, 0.3334], ["Ga", 0.3333, 0.6667, 0.3334], ["Ga", 0.3333, 0.1667, 0.3334], ["Ga", 0.5, 0.5, 0.3334], ["Ga", 0.6667, 0.8333, 0.3334], ["Ga", 0.5, 0.0, 0.3334], ["Ga", 0.6667, 0.3333, 0.3334], ["Ga", 0.8333, 0.6667, 0.3334], ["Ga", 0.8333, 0.1667, 0.3334], ["N", 0.1667, 0.6667, 0.3213], ["N", 0.3333, 1.0, 0.3213], ["N", 0.1667, 0.1667, 0.3213], ["N", 0.3333, 0.5, 0.3213], ["N", 0.5, 0.8333, 0.3213], ["N", 0.5, 0.3333, 0.3213], ["N", 0.6667, 0.6667, 0.3213], ["N", 0.8333, 1.0, 0.3213], ["N", 0.6667, 0.1667, 0.3213], ["N", 0.8333, 0.5, 0.3213], ["N", 0.0, 0.8333, 0.3213], ["N", 1.0, 0.3333, 0.3213], ["H", 0.3333, 1.0, 0.3021], ["H", 0.1667, 0.1667, 0.3021], ["H", 0.3333, 0.5, 0.3021], ["H", 0.5, 0.8333, 0.3021], ["H", 0.6667, 0.6667, 0.3021], ["H", 0.6667, 0.1667, 0.3021], ["H", 0.8333, 0.5, 0.3021], ["H", 0.0, 0.8333, 0.3021], ["H", 1.0, 0.3333, 0.3021], ["Ga", 0.9987, 0.4985, 0.9983], ["Ga", 0.1733, 0.8288, 0.9968], ["Ga", 0.0017, 0.9931, 0.9965], ["Ga", 0.1655, 0.3334, 0.9992], ["Ga", 0.3502, 0.6669, 0.9996], ["Ga", 0.3321, 0.1676, 0.006], ["Ga", 0.496, 0.5084, 0.0049], ["Ga", 0.6659, 0.8316, 0.0074], ["Ga", 0.5088, 0.006, 0.9993], ["Ga", 0.6662, 0.3351, 0.9962], ["Ga", 0.8235, 0.6628, 0.9997], ["Ga", 0.8367, 0.1674, 0.9956], ["N", 0.1758, 0.6645, 0.0105], ["N", 0.3364, 0.0015, 0.0114], ["N", 0.1627, 0.1632, 0.0118], ["N", 0.3264, 0.4939, 0.0141], ["N", 0.5023, 0.8381, 0.0138], ["N", 0.4998, 0.3389, 0.0114], ["N", 0.6634, 0.6655, 0.0153], ["N", 0.8375, 0.9979, 0.0112], ["N", 0.6735, 0.1738, 0.011], ["N", 0.8307, 0.4994, 0.0114], ["N", 0.0022, 0.8286, 0.0101], ["N", 0.9996, 0.3322, 0.0115], ["Ga", 0.1671, 0.6656, 0.0476], ["Ga", 0.3332, 0.9974, 0.0489], ["Ga", 0.1639, 0.1664, 0.049], ["Ga", 0.3306, 0.499, 0.0502], ["Ga", 0.4983, 0.8339, 0.0501], ["Ga", 0.5025, 0.3344, 0.0494], ["Ga", 0.6678, 0.6664, 0.0513], ["Ga", 0.8368, 0.0032, 0.0486], ["Ga", 0.6692, 0.1686, 0.0476], ["Ga", 0.8332, 0.4994, 0.048], ["Ga", 0.0009, 0.8331, 0.0474], ["Ga", 0.9991, 0.3335, 0.0479], ["N", 0.0, 0.5, 0.0611], ["N", 0.1667, 0.8333, 0.0611], ["N", 0.0, 0.0, 0.0611], ["N", 0.1667, 0.3333, 0.0611], ["N", 0.3333, 0.6667, 0.0611], ["N", 0.3333, 0.1667, 0.0611], ["N", 0.5, 0.5, 0.0611], ["N", 0.6667, 0.8333, 0.0611], ["N", 0.5, 0.0, 0.0611], ["N", 0.6667, 0.3333, 0.0611], ["N", 0.8333, 0.6667, 0.0611], ["N", 0.8333, 0.1667, 0.0611], ["Ga", 0.0, 0.5, 0.098], ["Ga", 0.1667, 0.8333, 0.098], ["Ga", 0.0, 0.0, 0.098], ["Ga", 0.1667, 0.3333, 0.098], ["Ga", 0.3333, 0.6667, 0.098], ["Ga", 0.3333, 0.1667, 0.098], ["Ga", 0.5, 0.5, 0.098], ["Ga", 0.6667, 0.8333, 0.098], ["Ga", 0.5, 0.0, 0.098], ["Ga", 0.6667, 0.3333, 0.098], ["Ga", 0.8333, 0.6667, 0.098], ["Ga", 0.8333, 0.1667, 0.098], ["N", 0.1667, 0.6667, 0.1101], ["N", 0.3333, 1.0, 0.1101], ["N", 0.1667, 0.1667, 0.1101], ["N", 0.3333, 0.5, 0.1101], ["N", 0.5, 0.8333, 0.1101], ["N", 0.5, 0.3333, 0.1101], ["N", 0.6667, 0.6667, 0.1101], ["N", 0.8333, 1.0, 0.1101], ["N", 0.6667, 0.1667, 0.1101], ["N", 0.8333, 0.5, 0.1101], ["N", 0.0, 0.8333, 0.1101], ["N", 1.0, 0.3333, 0.1101], ["Ga", 0.1667, 0.6667, 0.147], ["Ga", 0.3333, 1.0, 0.147], ["Ga", 0.1667, 0.1667, 0.147], ["Ga", 0.3333, 0.5, 0.147], ["Ga", 0.5, 0.8333, 0.147], ["Ga", 0.5, 0.3333, 0.147], ["Ga", 0.6667, 0.6667, 0.147], ["Ga", 0.8333, 1.0, 0.147], ["Ga", 0.6667, 0.1667, 0.147], ["Ga", 0.8333, 0.5, 0.147], ["Ga", 0.0, 0.8333, 0.147], ["Ga", 1.0, 0.3333, 0.147], ["N", 0.0, 0.5, 0.1591], ["N", 0.1667, 0.8333, 0.1591], ["N", 0.0, 0.0, 0.1591], ["N", 0.1667, 0.3333, 0.1591], ["N", 0.3333, 0.6667, 0.1591], ["N", 0.3333, 0.1667, 0.1591], ["N", 0.5, 0.5, 0.1591], ["N", 0.6667, 0.8333, 0.1591], ["N", 0.5, 0.0, 0.1591], ["N", 0.6667, 0.3333, 0.1591], ["N", 0.8333, 0.6667, 0.1591], ["N", 0.8333, 0.1667, 0.1591], ["Ga", 0.0, 0.5, 0.196], ["Ga", 0.1667, 0.8333, 0.196], ["Ga", 0.0, 0.0, 0.196], ["Ga", 0.1667, 0.3333, 0.196], ["Ga", 0.3333, 0.6667, 0.196], ["Ga", 0.3333, 0.1667, 0.196], ["Ga", 0.5, 0.5, 0.196], ["Ga", 0.6667, 0.8333, 0.196], ["Ga", 0.5, 0.0, 0.196], ["Ga", 0.6667, 0.3333, 0.196], ["Ga", 0.8333, 0.6667, 0.196], ["Ga", 0.8333, 0.1667, 0.196], ["N", 0.1667, 0.6667, 0.2081], ["N", 0.3333, 1.0, 0.2081], ["N", 0.1667, 0.1667, 0.2081], ["N", 0.3333, 0.5, 0.2081], ["N", 0.5, 0.8333, 0.2081], ["N", 0.5, 0.3333, 0.2081], ["N", 0.6667, 0.6667, 0.2081], ["N", 0.8333, 1.0, 0.2081], ["N", 0.6667, 0.1667, 0.2081], ["N", 0.8333, 0.5, 0.2081], ["N", 0.0, 0.8333, 0.2081], ["N", 1.0, 0.3333, 0.2081], ["H", 0.3333, 1.0, 0.2273], ["H", 0.1667, 0.1667, 0.2273], ["H", 0.3333, 0.5, 0.2273], ["H", 0.5, 0.8333, 0.2273], ["H", 0.6667, 0.6667, 0.2273], ["H", 0.6667, 0.1667, 0.2273], ["H", 0.8333, 0.5, 0.2273], ["H", 0.0, 0.8333, 0.2273], ["H", 1.0, 0.3333, 0.2273], ["Ba", 0.2267, 0.7878, 0.7259], ["O", 0.41, 0.5358, 0.6493], ["Ga", 0.3739, 0.1879, 0.8834], ["O", 0.1473, 0.7944, 0.5637], ["O", 0.0873, 0.4531, 0.8391], ["Ba", 0.9455, 0.2576, 0.7161], ["Ba", 0.5475, 0.4917, 0.9411], ["N", 0.854, 0.151, 0.961], ["O", 0.501, 0.8942, 0.9108], ["O", 0.6515, 0.8449, 0.7846], ["O", 0.9979, 0.7322, 0.8411], ["O", 0.5538, 0.2659, 0.872], ["Ba", 0.974, 0.9409, 0.8979], ["O", 0.2772, 0.9935, 0.8819], ["O", 0.2113, 0.0051, 0.7542], ["Ba", 0.526, 0.5698, 0.7741], ["Ba", 0.9585, 0.8563, 0.7536], ["O", 0.4853, 0.3226, 0.6927], ["O", 0.3638, 0.2501, 0.916], ["Ga", 0.725, 0.3319, 0.7599], ["O", 0.8988, 0.0312, 0.7385], ["O", 0.8855, 0.1613, 0.6205], ["Ba", 0.8102, 0.3172, 0.9346], ["Ba", 0.6257, 0.8983, 0.7318], ["O", 0.8087, 0.3236, 0.657], ["Ba", 0.0254, 0.3845, 0.5902], ["O", 0.2155, 0.5052, 0.5551], ["Ga", 0.8362, 0.7161, 0.6293], ["O", 0.0483, 0.3523, 0.767], ["O", 0.1939, 0.5798, 0.6248], ["O", 0.2761, 0.6556, 0.7694], ["Ba", 0.6505, 0.8913, 0.9463], ["Ba", 0.5916, 0.1425, 0.6847], ["Ba", 0.362, 0.2053, 0.5793], ["O", 0.3263, 0.4978, 0.9033], ["Ba", 0.2188, 0.5767, 0.9402], ["O", 0.3886, 0.3638, 0.8027], ["Ba", 0.3517, 0.4789, 0.8416], ["O", 0.4145, 0.7507, 0.8466], ["O", 0.4234, 0.0456, 0.8237], ["Ba", 0.9895, 0.2052, 0.8538], ["O", 0.05, 0.9992, 0.5661], ["Ba", 0.5675, 0.7266, 0.8842], ["O", 0.6542, 0.7293, 0.7029], ["O", 0.5256, 0.992, 0.9663], ["Ba", 0.4303, 0.843, 0.8024], ["O", 0.8495, 0.1682, 0.5654], ["O", 0.1854, 0.3371, 0.9647], ["Ba", 0.5694, 0.7991, 0.6633], ["Ba", 0.9018, 0.898, 0.6857], ["Ba", 0.8102, 0.9407, 0.5892], ["N", 0.6817, 0.3575, 0.5694], ["Ba", 0.435, 0.6001, 0.5942], ["O", 0.7732, 0.3254, 0.7928], ["Ba", 0.0137, 0.5654, 0.6602], ["O", 0.9865, 0.7578, 0.7134], ["N", 0.0944, 0.3114, 0.6637], ["O", 0.6169, 0.5846, 0.8458], ["O", 0.7563, 0.6589, 0.9684], ["Ba", 0.1762, 0.2063, 0.7788], ["O", 0.4486, 0.8873, 0.6975], ["Ba", 0.1817, 0.9888, 0.8351], ["Ba", 0.7822, 0.5407, 0.8736], ["Ba", 0.5656, 0.3087, 0.8211], ["O", 0.3225, 0.4176, 0.745], ["Ba", 0.7915, 0.8142, 0.8263], ["O", 0.9858, 0.5004, 0.9643], ["Ba", 0.5205, 0.0056, 0.8673], ["O", 0.2342, 0.3385, 0.6094], ["O", 0.7541, 0.6865, 0.9084], ["O", 0.4594, 0.0154, 0.5667], ["Ba", 0.7335, 0.5439, 0.7065], ["O", 0.8006, 0.8589, 0.6387], ["N", 0.0198, 0.8097, 0.6143], ["O", 0.028, 0.011, 0.9619], ["O", 0.4436, 0.6488, 0.9715], ["N", 0.6857, 0.2039, 0.735], ["Ga", 0.0281, 0.1757, 0.9517], ["Ga", 0.0009, 0.8074, 0.5788], ["Ba", 0.9576, 0.6991, 0.9415], ["O", 0.4087, 0.1355, 0.6195], ["Ba", 0.5454, 0.3904, 0.6441], ["O", 0.6744, 0.5812, 0.6102], ["Ba", 0.3768, 0.0168, 0.9356], ["O", 0.6277, 0.3295, 0.9628], ["O", 0.1961, 0.8249, 0.9631], ["Ba", 0.1591, 0.6616, 0.8692], ["Ga", 0.6927, 0.529, 0.5772], ["O", 0.6697, 0.4632, 0.7568], ["O", 0.1564, 0.5252, 0.7184], ["Ga", 0.2026, 0.4932, 0.7504], ["O", 0.5024, 0.4753, 0.5635], ["Ba", 0.0925, 0.0998, 0.6295], ["Ba", 0.0265, 0.5266, 0.8009], ["Ga", 0.8967, 0.2143, 0.6542], ["Ba", 0.2754, 0.8507, 0.6053], ["O", 0.7916, 0.0724, 0.6786], ["Ba", 0.4222, 0.2208, 0.7364], ["O", 0.5947, 0.8017, 0.5647], ["Ga", 0.2229, 0.4357, 0.6388], ["O", 0.9955, 0.0795, 0.8144], ["O", 0.2352, 0.2324, 0.8707], ["N", 0.8278, 0.7002, 0.5637], ["O", 0.0582, 0.1981, 0.916], ["Ba", 0.3306, 0.455, 0.6956], ["O", 0.9857, 0.5527, 0.906], ["Ba", 0.6553, 0.1623, 0.5975], ["Ba", 0.8283, 0.1179, 0.7818], ["Ga", 0.2401, 0.3091, 0.9046], ["O", 0.8143, 0.62, 0.6595], ["O", 0.8141, 0.9485, 0.868]]}, "definitions": "The barrier for holes is the channel's valence edge less the insulator's, and that for electrons is the insulator's conduction edge less the channel's. By our own rule, the glass's valence edge passes over one filled level for every 20 anions, which in oxides usually puts it 0.2 to 0.7 eV under the highest, and with nitrogen can put it further. Its conduction edge passes over up to as many empty levels that are spread over fewer than ten atoms.", "run_times": ["r²SCAN and HSE06 on the channel's crystal (4 atoms): 11 s on 16 vCPUs (Intel Xeon).", "melt, quench and vibrations of the glass with PET-MAD, 6 runs (94 atoms): 1,491 to 1,587 s each on 4 vCPUs (AMD EPYC).", "r²SCAN relaxation of the glass in the DFT code, 6 runs (94 atoms): 520 to 1,796 s each on 16 vCPUs (Intel Xeon).", "levels of the glass in the DFT code, once with HSE06 and twice with dielectric-dependent PBE0, 6 runs (94 atoms): 467 to 1,024 s each on 16 vCPUs (Intel Xeon).", "melt and quench of the insulator on the channel with PET-MAD, 10 runs (279 atoms): 1,091 to 1,569 s each on 16 vCPUs (AMD EPYC).", "r²SCAN relaxation of the stack in the DFT code, 10 runs (369 atoms): 704 to 2,047 s each on 16 vCPUs (AMD EPYC, Intel Xeon)."]}